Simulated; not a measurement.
{"formula": "AcScUO6", "space_group": "P-31c", "property": "refractive index and optical absorption", "method": {"name": "r²SCAN by independent particles, moved to HSE06's gap, without excitons, local fields, phonons or spin–orbit coupling", "program": "dft", "known_error": "In our tests on 54 crystals with direct gaps over 1.2 eV, it missed the refractive index measured below the gap by 3% on average, while Abbe numbers were about a quarter too high, and absorption near the edge was often only half the measured."}, "notes": ["The onsets share the error of HSE06's gap. In our three tests on gaps that end in an empty f level, HSE06 without spin–orbit coupling lay 0 to 1.1 eV above the measured optical gap.", "The remaining notes are on the crystal's structure and ground state.", "Where empty 5f levels set the gap, that in r²SCAN can be far narrower than a hybrid functional's, and we haven't tested it against measurement.", "With spin–orbit coupling a gap in r²SCAN is usually too narrow, so it needn't be nearer the real one than the gap without."], "caution": "Some of these results are doubtful; see the notes after them.", "structure": {"cell": {"a": 5.606, "c": 10.471}, "sites": [["Sc", "2c", "1/3", "2/3", 0.25], ["Ac", "2b", 0, 0, 0], ["U", "2d", "2/3", "1/3", 0.25], ["O", "12i", 0.004, 0.3694, 0.6443]], "relaxed_in": "r²SCAN", "starting_structure": "a calculated one from the Alexandria database"}, "values": {"refractive_index_at_long_wavelengths": 1.98, "electronic_permittivity": 3.92, "refractive_index_at_589_nm": 2.02, "refractive_index_at_589_nm_by_polarisation": {"across c": 2.06, "along c": 1.95}, "birefringence_at_long_wavelengths": 0.103, "birefringence_at_589_nm": 0.112, "abbe_number": 31, "onset_of_direct_absorption_at_1_per_μm_eV": 4.21, "onset_above_band_gap_eV": 0.24, "onset_of_direct_absorption_at_10_per_μm_eV": 4.9, "direct_absorption_at_589_nm_per_μm": 0, "efficiency_of_an_ideal_solar_cell_0.5_μm_thick_by_direct_absorption_percent": 0.0}, "ground_state": {"method": "r²SCAN", "program": "dft", "energy_above_hull_meV_per_atom": 0, "magnetic_order": "none"}, "notes_on_the_results": {"notes": ["Every transition is moved up by 1.59 eV, which makes the least direct gap 3.97 eV, as in HSE06. That is also its band gap.", "The transition across r²SCAN's least direct gap, at Γ, is forbidden or nearly so: its Kane energy 2|p|²/m is under 0.01 eV. The first transition at that point whose mean Kane energy is 1 eV or more lies 1.66 eV higher.", "Some polarisation reaches 1 per μm at 4.13 eV, and at 4.25 eV all of them do, a spread of 0.12 eV. By axis, it is first reached at 4.25 eV across c and 4.13 eV along c.", "Up to 11 eV, the mean ε₂, smoothed by 0.1 eV, has 6 peaks, of which the lowest in energy and the most prominent are 0.21 at 4.3 eV, 3.2 at 5.6 eV, 4.4 at 7.9 eV and 4.6 at 9.2 eV.", "With an empty 5f shell, the real absorption can begin far under HSE06's gap. UO₃'s begins about 1 eV under it (Wei et al., Chem. Sci. 16, 6744, 2025), and uranyl salts absorb from 2.5 eV (Skrodzki et al., Sci. Rep. 8, 11629, 2018), though our HSE06 gives UO₂F₂ a gap of 5.0 eV. If p, d or f levels of uranium form a band edge, spin–orbit coupling mixes them, which can brighten a weak or forbidden transition, though not one that parity forbids, and can shrink the spread between polarisations. r²SCAN misplaces the f levels of uranium, so the transitions from or to them are unreliable.", "Spin–orbit coupling, which is left out, narrows the least direct gap by 0.23 eV, and may move the onsets by as much."]}, "run_times": {"this_property": ["HSE06 single point with band energies (18 atoms, 48 k-points, bands at 3 k-points): 3.3 min on 32 vCPUs (Intel Xeon).", "r²SCAN single point with independent-particle optics, 2 runs (18 atoms, 75 k-points): 22 s (1 k-point for the optics, 85 empty bands) and 9.3 min (117 empty bands, k·p interpolation between the k-points) on 4 vCPUs (AMD EPYC).", "Together these used 2.4 vCPU-hours."]}}